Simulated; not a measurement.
{"formula": "K2ZnSb(SH)S3", "space_group": "P-1", "property": "point defect", "of": {"defect": "N on S's site", "site": ["S", "2i", 0.0062, 0.8049, 0.2948]}, "method": {"name": "DD-RSH-CAM supercell at one k-point, with the atoms held where r²SCAN left them after a search in PBEsol, and corrected for its size", "program": "VASP 6.6.1, with our DFT code for the band gap and the permittivities, and pydefect 0.10.1 for the correction", "known_error": "Four deep acceptors' levels were 0.4 to 1.2 eV deeper than measured."}, "notes": ["The remaining notes are on the crystal's structure and ground state.", "The gap in r²SCAN is typically 20 to 30% too narrow, by our tests."], "caution": "Some of these results are doubtful; see the notes after them.", "values": {"host_band_gap_eV": 4.6, "stable_charges": null, "transition_levels": [{"charges": "+3/+2", "above_valence_band_eV": 0.28, "below_conduction_band_eV": 4.32}, {"charges": "+2/0", "above_valence_band_eV": null, "below_conduction_band_eV": null}, {"charges": "0/-1", "above_valence_band_eV": 2.11, "below_conduction_band_eV": 2.5}, {"charges": "-1/-3", "above_valence_band_eV": null, "below_conduction_band_eV": null}]}, "structure": {"cell": {"a": 7.101, "b": 7.383, "c": 8.703, "alpha": 78.2, "beta": 89.04, "gamma": 86.51}, "sites": [["K", "2i", 0.205, 0.154, 0.0563], ["K", "2i", 0.268, 0.8866, 0.5828], ["Zn", "2i", 0.2617, 0.6241, 0.2147], ["Sb", "2i", 0.2523, 0.395, 0.6188], ["H", "2i", 0.4009, 0.6319, 0.9069], ["S", "2i", 0.0062, 0.8049, 0.2948], ["S", "2i", 0.2192, 0.6129, 0.9501], ["S", "2i", 0.3041, 0.3216, 0.3589], ["S", "2i", 0.4956, 0.1804, 0.7573]], "relaxed_in": "r²SCAN", "starting_structure": "a calculated one from the Open Quantum Materials Database"}, "ground_state": {"method": "r²SCAN", "program": "our DFT code", "energy_above_hull_meV_per_atom": 0, "magnetic_order": "none"}, "notes_on_the_results": {"notes": ["Charges from +3 to −3 were calculated, in a supercell of 54 atoms whose images lie 10.6 Å apart. There, at one mean-value k-point, away from Γ, VASP relaxed 26 defect structures with PBEsol, and then, with r²SCAN, the best at each charge that the defect held. A relaxation stops, often at its first step in the second functional, once it is predicted to gain under 4 meV more in the first or 8 meV in the second, and that gain is counted. One that runs out of steps may have up to 50 meV left. The size correction (after Kumagai and Oba) uses a static permittivity of 6.4 to 9.7 by axis. Of three sites it is on the one that is lowest at a charge of −1, by 0.03 and 0.06 eV in PBEsol. Its other charges were started only there, and on another site its levels may differ. Of the four sites that S has, only three were calculated.", "VASP then ran DD-RSH-CAM on eight of the defect's structures and on the perfect cell, with the atoms held. Those are the states that were stable in r²SCAN or might become so, and the hybrid hasn't tested any other charge. The valence-band top is the perfect cell's highest level, moved by r²SCAN's step from its k-point to the true top, and the gap of 4.6 eV is DD-RSH-CAM's by our DFT code. These values leave out spin–orbit coupling, which narrows the ground state's gap by 0.03 eV. DD-RSH-CAM's share of exact exchange falls from 100% at short range to 24% at long range, which is the inverse of the crystal's electronic permittivity, and is half way between at 0.4 Å.", "The study in r²SCAN has these doubts. At a charge of −3, but for the move of the conduction-band bottom to HSE06's, electrons are bound hardly more deeply than in the perfect crystal, if at all, and may lie on the host. So that charge isn't counted. The charge −2 misses being stable by 0.23 eV. But its hole is taken to move with the valence-band top from r²SCAN to HSE06, which adds 0.36 eV, while those at −1 aren't, in much the same structure. So it may be stable, and its energy and levels aren't settled. Whether a charge more positive than −2 is stable isn't known, since that turns on an energy that this method can't give. Whether a charge more negative than −2 is stable isn't known, since that turns on an energy that this method can't give. The hybrid ran only on its structures, so a level beside a charge of −3 isn't settled here either.", "At a charge of +1 it was run only without spin, between two states that have spin. So a lower state there may have been missed, and the level that skips it isn't settled.", "As the Fermi level rises through the gap, the defect's charge seems to go from +3 to +2, then 0, then −1, then −3. (+3/+2) lies 0.28 eV above the valence-band top and 4.32 eV below the conduction-band bottom. (+2/0) isn't settled, and came out 1.46 eV above the valence-band top and 3.14 eV below the conduction-band bottom. It takes more than one electron at once, but there the charge +1 lies 0.09 eV higher, so near that a negative U isn't shown. (0/−1) lies 2.11 eV above the valence-band top and 2.50 eV below the conduction-band bottom. (−1/−3) isn't settled, and came out 3.85 eV above the valence-band top and 0.75 eV below the conduction-band bottom. It takes more than one electron at once (negative U), and there the charge −2 lies 0.44 eV higher.", "Counting from the valence-band top, the study from r²SCAN's energies, in HSE06's gap of 3.7 eV, has (+2/0) at 0.79 eV; (0/−1) at 1.32 eV; (−1/−3) at 3.20 eV. That puts (+2/0) 2.90 eV, (0/−1) 2.37 eV and (−1/−3) 0.49 eV below HSE06's conduction-band bottom. Not all of that study's levels are settled.", "At a charge of −1, it has 1 Zn at 1.96 Å and 1 Sb at 1.97 Å, where S had 1 Zn at 2.37 Å and 1 Sb at 2.44 Å. At a charge of 0, with one unpaired electron and 72% of the atoms' spin on one N, it has 1 Sb at 1.95 Å and 1 Zn at 1.98 Å, where S had 1 Zn at 2.37 Å and 1 Sb at 2.44 Å, and lies 0.3 Å off the site. At a charge of −3, it has 1 Zn at 1.96 Å and 1 Sb at 1.97 Å, where S had 1 Zn at 2.37 Å and 1 Sb at 2.44 Å. At a charge of +2, with one unpaired electron and 71% of the atoms' spin on one N, it has 1 S at 1.61 Å and 1 Zn at 1.92 Å, where S had 1 Zn at 2.37 Å and 1 Sb at 2.44 Å (of which 1 Sb is now 4.95 Å away), and lies 2.2 Å off the site, and one S atom has moved 0.8 Å away from the defect's site. At a charge of +3, it has 1 S at 1.54 Å and 1 Zn at 1.94 Å, where S had 1 Zn at 2.37 Å and 1 Sb at 2.44 Å (of which 1 Sb is now 5.00 Å away), and lies 2.4 Å off the site, and 2 S atoms have moved 0.9 Å off their sites.", "At a charge of +3, DD-RSH-CAM leaves a force of 2.7 eV/Å, net of any in the perfect cell, on an atom, so that state might gain up to some tenths of an eV by relaxing.", "That near the valence-band top, and at so high a charge, (+3/+2) may not lie in the gap at all, given the error of the correction for the cell's size.", "At a charge of +2 and +3 it has moved so far that it is really an interstitial beside a vacancy. Only the nearest neighbours are listed, so longer bonds may be left out.", "In the study in r²SCAN, the last hole at a charge of +3 is bound hardly more deeply, if at all, than one that traps itself in the perfect crystal, which gains perhaps 0.25 eV with its self-interaction avoided. So it may belong or pass to the host, and that charge may not be stable."]}, "run_times": {"this_property": ["Our DFT code, r²SCAN DFPT permittivity and Born charges with their ground state (18 atoms, 24 k-points, further k-points of its own for the field's response): 63 s on 16 vCPUs (Intel Xeon).", "Our DFT code, RPA@r²SCAN dielectric matrix at one q-point with its ground state (18 atoms, 2 k-points, 1,860 empty bands, 150 eV screening cutoff): 53 s on 16 vCPUs (AMD EPYC).", "Our DFT code, DD-RSH-CAM single point (18 atoms, 18 k-points): 2.6 min on 16 vCPUs (Intel Xeon).", "Our DFT code, DD-RSH-CAM's screened stand-in single point with band energies (18 atoms, 18 k-points, bands at 5 k-points): 2.8 min on 16 vCPUs (AMD EPYC).", "Our DFT code, r²SCAN single point (18 atoms, 24 k-points): 14 s on 4 vCPUs (AMD EPYC).", "Our DFT code, HSE06 single point with band energies (18 atoms, 18 k-points, bands at 5 k-points): 3.5 min on 16 vCPUs (AMD EPYC).", "Our DFT code, r²SCAN single point with band energies (18 atoms, 48 k-points, bands at 4 k-points): 6 s on 16 vCPUs (AMD EPYC).", "Our DFT code, r²SCAN DFPT Γ-point phonons, permittivity and Born charges with their ground state (18 atoms, 24 k-points, further k-points of its own for the field's response): 75 s on 16 vCPUs (AMD EPYC).", "pydefect, finite-size charge corrections, 63 runs: 2 to 4 s each on 4 vCPUs, summing to 2.6 min.", "Its runs, timed or not, include those on the perfect crystal, and the semilocal search for the defect's structures."]}}